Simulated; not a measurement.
{"formula": "NaHg2F8", "space_group": "C2/m", "property": "altermagnetism and spin splitting", "method": {"name": "r²SCAN+rVV10", "program": "dft", "known_error": "Its classing of a given order agreed with a second analysis for all 137 antiferromagnets in our tests, so it is as sure as the calculated order and structure."}, "notes": ["These values belong to the calculated collinear order, which may well not be the real one, and another order would have others.", "In the calculated order, spins are opposed in all of the Hg–Hg pairs at 3.77 Å and in none at 4.10 Å. The real crystal's pattern can be another.", "The values leave out spin–orbit coupling.", "The remaining notes are on the crystal's structure and ground state.", "Without a U, r²SCAN+rVV10 can turn an insulating oxide or halide with moments into a metal.", "r²SCAN+rVV10 can give a metal moments that are too large, or that the real one lacks, and can choose the wrong order."], "caution": "The crystal's structure or ground state is in some doubt; see the notes after the results.", "structure": {"cell": {"a": 9.53, "b": 6.537, "c": 5.198, "beta": 103.86}, "sites": [["Na", "2a", 0, 0, 0], ["Hg", "4i", 0.3289, 0, 0.7278], ["F", "4i", 0.1196, 0, 0.692], ["F", "4i", 0.458, 0, 0.2322], ["F", "8j", 0.174, 0.1968, 0.2497]], "relaxed_in": "r²SCAN+rVV10", "starting_structure": "a calculated one from the Alexandria database"}, "values": {"is_altermagnet": false, "largest_spin_moment_within_a_sphere_μB": 0.16}, "ground_state": {"method": "r²SCAN+rVV10", "program": "dft", "energy_above_hull_meV_per_atom": 44, "magnetic_order": "antiferromagnetic", "kind_of_order_is_decided_in_this_method": false}, "notes_on_the_results": {"notes": ["It isn't an altermagnet, since a translation takes one spin's atoms to the other's, which makes the two spins' bands the same at every k-point. None of the orders that were searched is one.", "The remaining notes are on the crystal's structure and ground state.", "The magnetic order is undecided, since the lowest states are too close to rank with confidence.", "The ground state's Fermi level lies about 0.3 eV above a gap of about 1.4 eV, with 2 electrons between them for every 22 atoms."]}}